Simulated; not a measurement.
{"material": "amorphous Sn₆₉W₁₆Zn₁₅ oxide", "nominal_atomic_percent": {"O": 66.78, "Sn": 22.92, "W": 5.32, "Zn": 4.98}, "how_its_cells_were_made": "The learned potential PET-MAD-S 1.6 cooled 6 melts of about 100 atoms (starting temperature 3300 to 3600 K) at 73 to 79 K/ps, with its pressure corrected to DFT's, to 45% of their starting temperature, and then to 300 K in a few ps. VASP, in r²SCAN+rVV10 without spin, then relaxed each glass's atoms and volume at 0 K. Springs kept the hot anions from pairing. So fast a quench leaves more disorder than a real glass has, and the composition may really crystallise or unmix.", "cell": "Number 5 of 6. One cell's values scatter about the glass's.", "atoms_in_the_cell": {"O": 66, "Sn": 23, "W": 5, "Zn": 5}, "structure": {"method": "A learned potential's quench, last relaxed in r²SCAN+rVV10 by our DFT code.", "cubic_cell_side_angstrom": 11.165, "positions_angstrom": {"O": [[8.1, 4.97, 2.85], [1.08, 3.72, 7.98], [9.24, 10.16, 7.76], [4.42, 2.72, 0.15], [6.55, 1.56, 1.9], [2.55, 10.77, 9.42], [4.87, 5.77, 0.22], [7.18, 7.21, 0.74], [3.97, 0.76, 2.81], [9.13, 8.49, 10.75], [2.75, 5.27, 3.82], [10.03, 2.98, 9.76], [5.06, 4.56, 2.65], [4.85, 11.09, 8.17], [8.92, 4.66, 7.76], [0.27, 4.55, 3.2], [4.91, 4.13, 8.6], [1.25, 2.38, 10.79], [10.75, 0.43, 1.81], [10.91, 9.66, 5.11], [6.15, 7.08, 3.39], [11.11, 5.99, 8.98], [4.47, 8.6, 5.09], [11.03, 10.81, 10.15], [2.45, 4.89, 10.05], [3.58, 6.56, 8.48], [1.04, 7.35, 4.06], [0.51, 8.82, 1.16], [6.11, 8.88, 7.86], [2.64, 2.81, 2.3], [3.31, 0.45, 5.64], [9.54, 0.95, 4.27], [3.15, 2.08, 8.62], [5.61, 9.72, 2.65], [1.99, 5.94, 6.61], [4.5, 2.69, 4.23], [1.34, 3.03, 5.22], [3.14, 8.67, 0.75], [8.96, 7.62, 5.95], [9.96, 6.87, 2.51], [9.21, 5.63, 11.11], [6.84, 4.07, 0.74], [10.54, 5.83, 5.54], [9.58, 2.9, 1.3], [6.93, 5.79, 9.63], [2.25, 0.1, 0.77], [9.66, 9.39, 3.1], [0.91, 0.56, 7.24], [0.32, 4.75, 0.67], [4.74, 11.0, 10.96], [8.83, 0.74, 11.0], [9.69, 1.94, 7.34], [8.55, 7.42, 8.5], [2.8, 9.45, 3.17], [3.77, 3.88, 6.34], [4.79, 8.4, 10.04], [6.03, 5.36, 5.57], [2.23, 9.42, 6.91], [2.46, 6.33, 1.31], [7.35, 2.8, 9.79], [0.08, 8.09, 7.45], [7.15, 2.7, 7.21], [1.81, 8.0, 9.78], [7.14, 10.2, 9.88], [1.15, 0.43, 4.02], [7.2, 9.35, 5.15]], "Sn": [[1.87, 4.55, 1.95], [11.12, 10.04, 7.03], [3.4, 6.85, 10.56], [10.22, 7.73, 4.34], [7.8, 2.26, 0.6], [2.01, 7.58, 7.78], [9.83, 4.87, 1.93], [3.07, 1.38, 10.51], [4.85, 2.52, 2.2], [5.67, 4.23, 10.33], [4.5, 4.68, 4.63], [9.98, 6.4, 7.42], [1.86, 7.94, 2.33], [1.45, 9.73, 10.78], [1.13, 5.08, 5.0], [10.68, 1.47, 0.02], [6.52, 5.7, 1.92], [3.91, 10.36, 1.62], [2.67, 1.77, 4.22], [2.99, 4.46, 8.05], [7.86, 8.84, 7.09], [2.94, 0.35, 7.59], [0.47, 4.26, 9.85]], "W": [[8.57, 2.98, 8.24], [5.89, 8.71, 4.09], [10.62, 11.04, 3.52], [8.17, 6.85, 10.4], [5.48, 9.92, 9.41]], "Zn": [[9.76, 8.46, 1.37], [2.81, 9.79, 5.04], [9.12, 10.26, 9.89], [0.37, 2.37, 6.82], [5.86, 4.08, 6.94]]}}, "density": {"method": "The volume that VASP's r²SCAN+rVV10 gave after the learned potential's quench.", "known_error": "It was 4% from the measured density (root mean square) in 45 oxide glasses and dense films.", "g_per_cm3": 6.0}, "thermal_conductivity": {"method": "Calculated by the harmonic theory of Allen and Feldman, in r²SCAN+rVV10 without spin, by our plane-wave PAW DFT code. That relaxed the cell's atoms again at its volume, to 0.003 eV/Å, and found its force constants by perturbation theory, at 500 eV and Γ. They were interpolated to 4×4×4 wavevectors, with the long-ranged forces of the Born charges. A mode's diffusivity sums its couplings to the others by the heat flux, and we gave that sum's delta function a Gaussian's standard deviation of 1.1 meV, which is four spacings of the lower half of the modes. The modes have Bose–Einstein statistics, and the structure is frozen at every temperature. Anharmonicity, the long free paths of sound waves, any electrons' heat and a film's interfaces are left out.", "known_error": "It usually reads low, and it failed its check on films. For about 55 bulk oxide glasses at room temperature, it gave a median 0.8 of the measured value, and 0.65 to 1.1 for eight in ten. About a quarter of those were measured as diffusivities, which we multiplied by our own heat capacities. For 19 oxide and nitride films the median was 0.8 too, but that range was 0.5 to 1.6, and it predicted the changes between one laboratory's films no better than assuming none. In–Zn and In–Ga–Zn oxides read 0.45 to 0.75, and no oxide of Hf or Zr could be checked. Other temperatures are nearly unchecked, and the cold values can be much lower still, as Si₃N₄'s was at 100 K.", "at_300_k_w_per_m_k": 0.63, "along_x_y_and_z_at_300_k_w_per_m_k": [0.597, 0.587, 0.707], "by_temperature_w_per_m_k": {"100 K": 0.362, "150 K": 0.471, "200 K": 0.544, "250 K": 0.594, "300 K": 0.63, "400 K": 0.675, "500 K": 0.701, "600 K": 0.716}}, "dielectric_response": {"method": "Perturbation theory in r²SCAN+rVV10 by our DFT code, on a shifted 2×2×2 mesh, with the ions' part from the harmonic modes at Γ. One soft mode can dominate that part in a cell.", "known_error": "These weren't themselves checked against measurements. In 356 oxide cells both constants were a median 2% above those of a method in VASP, whose static constant erred by about 25% against measured oxides. That one was 1.6 to 1.8 times too high for five of nine films with much La or Zr, and only 0.4 to 0.6 of the four highest measured constants, those of Nb₂O₅, SrTa₂O₆, LaLuO₃ and a bismuth borate.", "electronic_dielectric_constant": 3.86, "static_dielectric_constant": 13.2, "mean_born_charges_e": {"O": -1.97, "Sn": 4.1, "W": 4.9, "Zn": 2.23}}, "run_times": ["r²SCAN+rVV10 relaxation, perturbation theory with a field and Allen–Feldman sums in our DFT code (99 atoms): 616 s on 16 vCPUs (AMD EPYC)."]}